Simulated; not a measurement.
{"property": "XPS core-level shifts at a defect", "host": "bixbyite Y₂O₃", "formula": "Y2O3", "space_group": "Ia-3", "defect": "Ge on a site of Y next to Ge on a site of Y", "symbol": "Ge_Y–Ge_Y(+2)", "charge": 2, "series": ["Core-level shifts of Ge in bixbyite Y₂O₃", "Core-level shifts of the host's atoms around a guest on a site of Y next to Ge on a site of Y in bixbyite Y₂O₃"], "method": "Every value is calculated by DFT, and not measured, in the plane-wave PAW program VASP 6.6.1. The cell has 160 sites, on a lattice from r²SCAN in our DFT code, with one mean-value k-point, a cutoff of 410 eV, a finer grid for the density than usual and the PAW files Ge_d_GW, O and Y_sv. The start is the lowest state of this charge in an earlier search of many sites, shapes and spins, in r²SCAN and HSE06. Its relaxation is in the meta-GGA r²SCAN, as a closed shell. That state's bonds, charges and core levels are used to choose at most three atoms, within 5.5 Å of the defect. On that structure, r²SCAN, the screened hybrid HSE06 and the GGA PBEsol give each one's binding energy as the difference of two total energies (ΔSCF), without and with a whole core hole. Its electron leaves the cell, the valence electrons relax, and the atoms and the other core electrons are held. The hole has no spin, and there is no spin–orbit coupling. Such an energy holds a constant of the PAW file, so only its shift is given, from a reference in the same supercell. Our own code aligns each cell with the perfect one by its far atoms' core levels, and takes out the potential of a charged defect's images, as Kumagai and Oba's point charges (Phys. Rev. B 89, 195205) in the crystal's calculated static permittivity. Bader charges are from critic2, with the smooth valence density summed in the whole density's basins, so they can differ from all-electron ones. The warm-ups start from neutral atoms' density, which in a charged cell draws a harmless warning from VASP's mixer (BRMIX).", "definitions": "A positive shift is to a higher binding energy. It's that between two peaks of one sample, with one Fermi level, in the limit of few defects. A defect that moves the Fermi level also moves all the peaks together, which isn't counted. A charged defect's own potential is counted, with no screening by free carriers or by a nearby defect of the other sign. The initial-state part is from the Kohn–Sham core level in the ground state, and the screening part is the rest, which is negative where the electrons screen the hole better than at the reference. The final state is the one that an SCF with a closed shell reached, and there are no satellites, widths or intensities. Few atoms lie beside a dilute defect, so a shift doesn't show that its peak could be seen. A small v is a vacancy.", "lab_check": "This method missed its lab check, whose mark was a mean miss of 25%. On 36 shifts of a host's atom with one or two known bonds changed, r²SCAN's mean miss was 0.63 eV, or 56% of the measured shifts' mean size (59% in HSE06 and 52% in PBEsol). Of the 34 that were measured at 0.3 eV or more, it gave 33 the right sign and 1 almost no shift, but it gave the smaller shift of Si–H in silicon the wrong sign. All are lines of O, C, Si, Ge or As, so no metal's line was checked, and none was measured at a lone defect in a bulk crystal. They are of the same bond at a surface, at an interface or in a film, where its strain, screening and charge differ. Our shift was too large in 13 of the 14 where our defect was charged (mostly O–H), and too small in 15 of the 22 where it was neutral. On 6 shifts between two forms of a guest, mostly in heavily doped or implanted samples, r²SCAN's mean miss was 2.55 eV (89%), with every sign right. Most of that miss is from two shifts in SiO₂ between forms of opposite charge, which it made about 2.5 times too large.", "known_error": "In our tests in r²SCAN, a cell about twice as large moved 35 shifts at 16 charged defects by a mean 0.02 eV (1.5% of their mean size) and at most 0.08, and 12 shifts at 6 neutral ones by a mean 0.04 eV (6%) and at most 0.15, at a deep defect in silicon. A cutoff of 600 eV with harder PAW files for the light elements moved 20 shifts by a mean 0.01 eV (0.7%). Like atoms' core levels in the perfect cells differ by up to 0.04 eV, and mostly by under 0.01, so a shift of under 0.1 eV means little. Searching 61 defects again, with three times the random moves, found a lower state at 7 of their 183 stable charges (4%).", "lines": [{"line": "Ge 2p", "atom": "Ge1", "which": "the defect's own Ge", "neighbours_in_r²SCAN": "4 O at 1.79 to 1.82 Å", "Bader_charge_in_r²SCAN_e": 2.4, "against": "the line of Ge_Y(+1) in the same crystal", "shift_eV": {"r²SCAN": 0.08, "HSE06": 0.08, "PBEsol": 0.09}, "agreement_between_methods": "The three methods agree that it's within 0.1 eV of zero. They span 0.01 eV.", "parts_in_r²SCAN_eV": {"initial_state": 0.06, "screening": 0.02}, "alignment_and_images_included_in_r²SCAN_eV": 0.19, "reference_sites_in_r²SCAN": [{"neighbours": "4 O at 1.82 Å", "Bader_charge_e": 2.39}]}, {"line": "O 1s", "atom": "O4", "which": "the O whose bonds the defect changes most, or one of several such, which is on or near a site of its own, 1.8 Å from the nearest part of the defect", "neighbours_in_r²SCAN": "1 Ge at 1.79 Å and 2 Y at 2.40 to 2.42 Å", "Bader_charge_in_r²SCAN_e": -1.36, "against": "the line of O in the perfect crystal", "shift_eV": {"r²SCAN": 1.13, "HSE06": 1.16, "PBEsol": 1.04}, "agreement_between_methods": "The three methods agree on the sign. They span 0.12 eV, or 11% of their mean size.", "parts_in_r²SCAN_eV": {"initial_state": 1.11, "screening": 0.02}, "alignment_and_images_included_in_r²SCAN_eV": 0.4, "reference_sites_in_r²SCAN": [{"neighbours": "4 Y at 2.25 to 2.33 Å", "Bader_charge_e": -1.47}]}, {"line": "O 1s", "atom": "O7", "which": "of the O at and around the defect, the one with the largest initial-state shift, which is on or near a site of its own, 1.8 Å from the nearest part of the defect", "neighbours_in_r²SCAN": "1 Ge at 1.82 Å and 3 Y at 2.44 to 2.58 Å", "Bader_charge_in_r²SCAN_e": -1.39, "against": "the line of O in the perfect crystal", "shift_eV": {"r²SCAN": 1.49, "HSE06": 1.53, "PBEsol": 1.37}, "agreement_between_methods": "The three methods agree on the sign. They span 0.16 eV, or 11% of their mean size.", "parts_in_r²SCAN_eV": {"initial_state": 1.49, "screening": 0.0}, "alignment_and_images_included_in_r²SCAN_eV": 0.39, "reference_sites_in_r²SCAN": [{"neighbours": "4 Y at 2.25 to 2.33 Å", "Bader_charge_e": -1.47}]}], "structure_in_r²SCAN": {"shape": "One Ge lies 0.33 Å from a 6-fold site of Y, with 4 O at 1.79 to 1.82 Å. One Ge lies 0.33 Å from a 6-fold site of Y, with 4 O at 1.79 to 1.82 Å. Those two atoms are 3.80 Å apart. The site of Y that holds Ge is of kind 2 of 2, which has 6 O at 2.25 to 2.33 Å in the perfect crystal. The site of Y that holds Ge is of kind 2 of 2, which has 6 O at 2.25 to 2.33 Å in the perfect crystal.", "largest_force_eV_per_Å": 0.03, "triplet_above_the_closed_shell_at_this_structure_and_k_point_eV": 4.29, "nearest_and_most_shifted_atoms": {"columns": "atom, x, y and z (Å from the defect's middle), Bader charge (e), and initial-state shift (eV; Ge 2p, O 1s and Y 3d) from its own site in the perfect crystal, or for one of the defect's own atoms from its reference", "rows": ["Ge1 1.323 -1.364 0.004 +2.40 +0.06", "Ge2 -1.323 1.364 -0.004 +2.40 +0.04", "O3 -0.453 0.469 -1.285 -1.38 +1.07", "O4 0.602 -0.342 1.288 -1.36 +1.11", "O5 2.506 -2.339 0.971 -1.41 +1.37", "O6 -2.309 2.426 -1.102 -1.40 +1.33", "O7 -0.198 2.482 0.886 -1.39 +1.49", "O8 -2.358 0.153 0.876 -1.38 +1.46", "O9 0.445 -2.387 -1.223 -1.38 +1.47", "O10 2.446 -0.370 -1.035 -1.41 +1.45", "O11 -0.388 -3.023 1.437 -1.43 -0.01", "O12 -3.010 2.826 1.731 -1.43 -0.09", "Y13 1.316 -3.663 2.644 +2.21 +0.30", "Y14 -3.650 4.031 0.028 +2.21 +0.19", "Y15 1.316 1.021 -2.648 +2.22 +0.60", "Y16 -1.206 -1.336 2.550 +2.23 +0.89"]}, "references": {"Ge_Y(+1)": "One Ge lies on a 6-fold site of Y, with 4 O at 1.82 Å. The site of Y that holds Ge is of kind 2 of 2, which has 6 O at 2.25 to 2.33 Å in the perfect crystal."}, "primitive_cell_Å": ["5.3045 5.3045 5.3045", "5.3045 -5.3045 -5.3045", "-5.3045 5.3045 -5.3045"], "supercell_matrix": [[-1, 1, 0], [0, -1, 1], [1, 2, 1]], "nearest_image_Å": 15}, "run_times": ["r²SCAN relaxation in VASP, with core levels and a triplet's single point, 2 runs (160 atoms): 1,400 to 3,013 s each on 16 vCPUs (AMD EPYC).", "r²SCAN relaxation of the perfect cell in VASP, with core levels (160 atoms): 748 s on 16 vCPUs (AMD EPYC).", "r²SCAN single point in VASP, and its Bader charges in critic2, 3 runs (160 atoms): 571 to 1,003 s each on 16 vCPUs (AMD EPYC).", "r²SCAN single points without a core hole and with each, in VASP, from a semilocal warm-up, 3 runs (160 atoms): 994 to 1,624 s each on 16 vCPUs (AMD EPYC, Intel Xeon).", "HSE06 single point without a core hole, in VASP, from a semilocal warm-up, 3 runs (160 atoms): 3,763 to 5,679 s each on 16 vCPUs (AMD EPYC, Intel Xeon).", "HSE06 single point with a core hole, in VASP, from a semilocal warm-up, 5 runs (160 atoms): 2,953 to 5,048 s each on 16 vCPUs (AMD EPYC, Intel Xeon).", "PBEsol single points without a core hole and with each, in VASP, from a semilocal warm-up, 3 runs (160 atoms): 345 to 1,594 s each on 16 vCPUs (AMD EPYC).", "PBEsol single point without a core hole, in VASP, from a semilocal warm-up (160 atoms): 372 s on 16 vCPUs (AMD EPYC)."]}